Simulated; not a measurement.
{"formula": "Ag2In2TeSe3", "space_group": "C2", "property": "point defect", "of": {"defect": "Ag on In's site"}, "method": {"name": "r²SCAN+rVV10 supercell at one k-point, searched from several starting structures in PBEsol, corrected for its size, and set against HSE06's band edges", "program": "VASP 6.6.1, with our DFT code for the band edges and the permittivity, and pydefect 0.10.1 for the correction"}, "notes": ["Each charge's spin was chosen at a k-point that splits degenerate levels, and in PBEsol unless another came close there, so a higher one may be the true one. Only the nearest neighbours are listed, so longer bonds may be left out.", "The remaining notes are on the crystal's structure and ground state.", "r²SCAN+rVV10 puts Cu's and Ag's filled d levels too high, so such a compound's gap is typically 0.6 to 1.1 eV too narrow, and can close."], "caution": "Some of these results are doubtful; see the notes after them.", "structure": {"cell": {"a": 13.485, "b": 6.165, "c": 6.248, "beta": 116.81}, "sites": [["Ag", "4c", 0.1331, 0, 0.8679], ["In", "4c", 0.1272, 0.5196, 0.3848], ["Te", "2a", 0, 0.2526, 0], ["Se", "2b", 0, 0.7603, 0.5], ["Se", "4c", 0.2507, 0.2659, 0.7412]], "relaxed_in": "r²SCAN+rVV10", "starting_structure": "a calculated one from the Open Quantum Materials Database"}, "values": {"host_band_gap_eV": 0.93, "stable_charges": [0, -1, -2], "further_charges_may_be_stable": true, "transition_levels": [{"charges": "0/-1", "above_valence_band_eV": null, "below_conduction_band_eV": null}, {"charges": "-1/-2", "above_valence_band_eV": null, "below_conduction_band_eV": null}], "formation_energy_with_fermi_level_at_valence_band_top_eV": {"0": 1.92, "-1": null, "-2": 2.69}, "formation_energy_with_fermi_level_in_mid_gap_eV": null, "growth_for_these_energies": {"favours_the_defect": "most", "chemical_potentials_from_elements_at_0_K_eV": {"Ag": -0.12, "In": -1.18}, "in_equilibrium_with": ["the phases into which the crystal would decompose, in its place", "elemental Te", "solid AgInTe₂ from the Materials Project", "solid Ag₂Te from our own calculations"]}, "opposite_growth": {"chemical_potentials_from_elements_at_0_K_eV": {"Ag": 0.0, "In": -0.81}, "in_equilibrium_with": ["the phases into which the crystal would decompose, in its place", "elemental Ag", "solid AgInTe₂ from the Materials Project", "solid Ag₂Te from our own calculations"], "adds_to_formation_energy_eV": 0.25}, "unpaired_electrons": {"0": null, "-1": 1, "-2": 0}}, "ground_state": {"method": "r²SCAN+rVV10", "program": "our DFT code", "energy_above_hull_meV_per_atom": 8, "magnetic_order": "none"}, "notes_on_the_results": {"notes": ["Charges from +4 to −4 were calculated, in a supercell of 48 atoms whose images lie 11.5 Å apart. There, at one mean-value k-point, away from Γ, VASP relaxed 28 defect structures with PBEsol, and then, with r²SCAN+rVV10, the best at each charge that the defect held. A relaxation stops, often at its first step in the second functional, once it is predicted to gain under 4 meV more in the first or 8 meV in the second, and that gain is counted. One that runs out of steps may have up to 50 meV left. The size correction (after Kumagai and Oba) uses a static permittivity of 10.2 to 10.9 by axis, from our DFT code's perturbation theory with r²SCAN. That functional gives this crystal a direct gap of only 0.44 eV, so the permittivity is a rough one, from a coarse k-mesh that avoids the points of high symmetry.", "Aligned by the mean electrostatic potential, HSE06's valence-band top lies 0.32 eV below r²SCAN+rVV10's, and its conduction-band bottom 0.22 eV above r²SCAN+rVV10's, whose gap is 0.39 eV with the supercell's settings. These values leave out spin–orbit coupling, which narrows the ground state's gap by 0.08 eV. Unless it is said below, a deep level stays put while those edges move, so its depth changes by that edge's shift.", "At a charge of 0 and −1 the hole has a wide orbital made of the band's own states, so that hole's energy is counted from the valence-band top, and moves with it from r²SCAN to HSE06. It isn't clear whether one of its orbitals shifts with a band edge from r²SCAN to HSE06, which leaves its donor level, its acceptor level, its formation energy and its level (−1/−2) unsettled.", "At a charge of −2, it has 3 Se at 2.61 Å and 1 Te at 2.74 Å, where In had 3 Se at 2.61 Å and 1 Te at 2.78 Å. At a charge of −1, with one unpaired electron and 43% of the atoms' spin on one Te, two Se and one Ag, it has 3 Se at 2.60 Å and 1 Te at 2.73 Å, where In had 3 Se at 2.61 Å and 1 Te at 2.78 Å. At a charge of 0, with two unpaired electrons and 38% of the atoms' spin on one Te, one Ag and two Se, it has 3 Se at 2.59 Å and 1 Te at 2.74 Å, where In had 3 Se at 2.61 Å and 1 Te at 2.78 Å.", "These energies put the crystal 8 meV per atom above its competing phases of other formulas, which is within the functional's error, so it is taken as level with them, which narrows the chemical potentials' range or fixes them.", "At a charge of −2 the defect can capture a hole from the valence-band top, which frees 0.57 eV. Its luminescence isn't settled, since its level (−1/−2) turns on whether one of its orbitals moves with a band edge, which is in doubt, so these numbers are only for information. The atoms then move, by 1.9 amu^½ Å in mass-weighted distance, and give 0.08 eV to phonons, so the emission peaks at 0.49 eV. Of that relaxation, 0.05 eV is the correction for the cell's size, mostly for the ions' polarisation beyond it. The motion and its forces are only those within the cell. They relax too little within the cell for the phonons' energy to be told from noise, but by a classical estimate the band is 0.15 eV wide at half its height at 300 K. As it came, that energy is 18 meV, for a Huang–Rhys factor of 4.2, which is only for information. The two states' parabolas cross 0.78 eV up, which is the classical barrier to capture without light. Any error in HSE06's gap passes into these energies.", "Where Ag has a partly filled d or f shell, its levels are less sure, since r²SCAN misplaces such a shell. The spin isn't settled, since with no unpaired electrons the charge of 0 lies only about 0.01 eV higher than with two.", "These numbers aren't settled, and are only for information. With the Fermi level at the valence-band top, the formation energy came out at 2.12 eV at a charge of −1. Counted from the valence-band top, the runs put the level (0/−1) at 0.20 eV and the level (−1/−2) at 0.57 eV. In mid-gap the formation energy came out at 1.66 eV.", "With the Fermi level at the valence-band top, the formation energy is 2.44 eV at a charge of +2 and 2.04 eV at +1. By these runs those charges are never stable, and in a larger cell the defect may not keep them."], "on_the_method": {"known_error": "This sort of defect wasn't checked systematically, but donors' levels deeper than 0.1 eV were 0.4 eV from measured ones on average, and anion vacancies' 0.6 eV; formation energies were 0.5 eV off for Schottky and Frenkel pairs, nearly all in halides, and a like calculation of neutral oxygen vacancies was 0.8 eV off."}}, "run_times": {"this_property": ["Our DFT code, r²SCAN single point, 2 runs (8 atoms): 10 s (36 k-points) and 22 s (180 k-points) on 4 vCPUs (AMD EPYC).", "Our DFT code, r²SCAN single point with band energies (8 atoms, 96 k-points, bands at 180 k-points): 14 s on 16 vCPUs (AMD EPYC).", "Our DFT code, r²SCAN single point with band energies, 3 runs (8 atoms, 96 k-points): from 13 s (bands at 6 k-points) to 16 s (bands at 15 k-points) on 4 vCPUs (AMD EPYC), summing to 43 s.", "Our DFT code, HSE06 single point with band energies (8 atoms, 75 k-points, bands at 1 k-point): 2.5 min on 16 vCPUs (AMD EPYC).", "Our DFT code, HSE06 single point (8 atoms, 75 k-points): 1.9 min on 16 vCPUs (AMD EPYC).", "Our DFT code, r²SCAN single point with band energies (8 atoms, 75 k-points, bands at 4 k-points): 13 s on 4 vCPUs (AMD EPYC).", "Our DFT code, r²SCAN DFPT permittivity and Born charges with their ground state (8 atoms, 32 k-points): 1.9 min on 16 vCPUs (AMD EPYC).", "Our DFT code, r²SCAN DFPT Γ-point phonons with their ground state (8 atoms, 32 k-points): 12 min on 16 vCPUs (AMD EPYC).", "pydefect, finite-size charge corrections, 32 runs: 2 to 3 s each on 4 vCPUs, summing to 71 s.", "Its runs, timed or not, include those on the perfect crystal, and any on an element, but not those behind its hull of competing phases."]}}